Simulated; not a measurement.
{"formula": "CuAuAl2O4", "space_group": "P-6m2", "property": "band gap under pressure", "method": {"name": "r²SCAN, from cells of slightly less and more volume with the shape and atoms relaxed, at 0 K", "program": "dft", "known_error": "In our tests of r²SCAN on nine mostly stiff crystals without moments, the gap's dE/d ln V was on average 1.0 eV from the measured one and its dE/dP 7 meV per GPa, though a soft crystal's error per GPa can be many times that."}, "notes": ["The slopes leave out spin–orbit coupling, which can change them.", "The remaining notes are on the crystal's structure and ground state.", "r²SCAN binds monovalent Cu in oxides too weakly against divalent Cu and the metal, by about 0.1 eV for each Cu atom in our test against measurement. So it makes Cu₂O unstable against CuO and Cu, though the real one is stable.", "r²SCAN puts Cu's and Ag's filled d levels too high, so such a compound's gap is typically 0.8 to 1.5 eV too narrow, and can close."], "values": {"gap_slope_with_pressure_meV_per_GPa": 6.3, "gap_slope_with_log_volume_eV": -1.18, "least_direct_gap_slope_with_log_volume_eV": 3.63, "hydrostatic_bulk_modulus_GPa": 187}, "structure": {"cell": {"a": 2.875, "c": 11.766}, "sites": [["Cu", "1a", 0, 0, 0], ["Au", "1d", "1/3", "2/3", 0.5], ["Al", "2i", "2/3", "1/3", 0.2394], ["O", "2g", 0, 0, 0.158], ["O", "2h", "1/3", "2/3", 0.3198]], "relaxed_in": "r²SCAN", "starting_structure": "a calculated one from the Open Quantum Materials Database"}, "ground_state": {"method": "r²SCAN", "program": "dft", "energy_above_hull_meV_per_atom": 77, "band_gap_eV": 1.38, "band_gap_with_spin_orbit_eV": 1.29, "magnetic_order": "none"}, "notes_on_the_results": {"notes": ["With 2% less and more volume (steps of 0.02 in ln V), and the shape and atoms relaxed, the pressure changes by +3.91 and −3.58 GPa, which is a bulk modulus of 187 GPa. Each 1% of volume changes a by 0.40% and c by 0.20%.", "The r²SCAN gap changes by +23 meV when squeezed and by −24 meV when stretched, so dE/d ln V is −1.18 eV and dE/dP is 6.3 meV per GPa.", "The least direct gap changes by −73 meV when squeezed and by +72 meV when stretched, so its dE/d ln V is 3.63 eV and its dE/dP is −19.4 meV per GPa."]}, "run_times": {"this_property": ["r²SCAN relaxation in a fixed cell, 5 runs (8 atoms, 676 k-points): from 16 s (2 steps) to 24 s (4 steps) on 4 vCPUs (AMD EPYC), summing to 99 s.", "r²SCAN single point with band energies, 3 runs (8 atoms, 128 k-points, bands at 47 k-points): 8 s each on 4 vCPUs (AMD EPYC), summing to 24 s.", "Together these used 8.2 vCPU-minutes."]}}